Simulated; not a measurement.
{"material": "amorphous Zr₄₈Al₃₁Hf₂₁ oxynitride with 29% N", "nominal_atomic_percent": {"Al": 11.87, "Hf": 8.04, "N": 17.89, "O": 43.81, "Zr": 18.38}, "how_its_cells_were_made": "The learned potential PET-MAD-S 1.6 cooled 6 melts of about 100 atoms (starting temperature 3500 to 4300 K) at 78 to 94 K/ps, with its pressure corrected to DFT's, to 45% of their starting temperature, and then to 300 K in a few ps. VASP, in r²SCAN+rVV10 without spin, then relaxed each glass's atoms and volume at 0 K. Springs kept the hot anions from pairing. So fast a quench leaves more disorder than a real glass has, and the composition may really crystallise or unmix.", "cell": "Number 3 of 6. One cell's values scatter about the glass's.", "atoms_in_the_cell": {"Al": 12, "Hf": 8, "N": 18, "O": 45, "Zr": 19}, "structure": {"method": "A learned potential's quench, last relaxed in r²SCAN+rVV10 by our DFT code.", "cubic_cell_side_angstrom": 10.693, "positions_angstrom": {"Al": [[5.79, 0.12, 8.29], [3.13, 9.18, 2.89], [4.79, 4.93, 10.0], [5.54, 1.82, 5.84], [3.68, 8.63, 9.62], [2.88, 5.67, 8.33], [0.06, 4.39, 7.98], [5.65, 1.94, 10.52], [7.09, 10.17, 6.15], [6.04, 6.99, 0.48], [7.99, 8.81, 8.97], [3.33, 0.55, 9.56]], "Hf": [[7.64, 2.44, 3.08], [0.35, 7.72, 8.75], [8.13, 5.95, 3.03], [0.59, 10.27, 10.49], [8.43, 1.03, 0.14], [5.12, 4.9, 2.36], [0.56, 1.26, 8.06], [9.11, 8.17, 0.92]], "N": [[7.35, 6.42, 5.02], [10.01, 5.28, 3.52], [8.02, 10.08, 1.67], [3.64, 2.24, 5.57], [0.53, 9.73, 8.23], [9.43, 1.28, 3.76], [3.66, 3.27, 2.63], [6.56, 0.22, 10.0], [2.76, 0.15, 3.69], [7.04, 4.27, 2.4], [9.05, 2.81, 1.32], [0.33, 7.9, 0.01], [4.68, 5.32, 4.34], [7.29, 2.69, 9.73], [3.23, 5.01, 6.6], [6.22, 6.99, 2.32], [9.19, 7.87, 2.94], [1.35, 4.8, 1.03]], "O": [[5.99, 1.65, 4.13], [7.38, 5.14, 7.47], [10.48, 7.4, 5.78], [0.22, 9.48, 4.08], [1.91, 5.92, 4.31], [2.62, 7.26, 9.27], [6.89, 9.38, 7.74], [4.67, 1.71, 8.85], [6.91, 1.17, 6.99], [2.56, 9.74, 10.45], [8.05, 3.2, 4.99], [1.25, 3.15, 7.63], [4.03, 5.89, 0.74], [7.31, 8.09, 10.48], [4.28, 9.91, 8.65], [9.05, 7.57, 8.16], [6.87, 9.47, 4.5], [2.62, 0.93, 7.68], [4.97, 7.35, 6.21], [0.0, 10.39, 1.65], [8.85, 9.98, 5.87], [3.08, 4.21, 9.4], [9.92, 4.58, 6.43], [4.0, 1.19, 0.57], [0.76, 0.76, 5.87], [1.01, 5.84, 8.2], [6.33, 1.49, 1.6], [1.82, 1.47, 9.89], [4.87, 3.5, 0.32], [9.17, 9.67, 10.02], [9.5, 2.06, 7.25], [3.85, 8.11, 4.06], [1.27, 2.1, 1.74], [5.64, 3.31, 6.91], [9.41, 4.26, 9.1], [2.2, 8.83, 6.07], [1.94, 7.91, 2.33], [10.1, 1.2, 9.74], [4.87, 8.25, 0.09], [6.43, 5.46, 10.46], [4.74, 5.82, 8.48], [4.65, 9.9, 2.29], [5.07, 10.68, 6.17], [8.79, 6.12, 0.95], [0.96, 3.0, 4.13]], "Zr": [[0.29, 7.13, 3.78], [5.56, 5.4, 6.45], [7.74, 3.09, 7.8], [6.14, 9.81, 0.93], [0.05, 3.78, 2.26], [0.77, 0.78, 3.26], [3.4, 2.91, 7.53], [4.43, 1.31, 2.77], [0.06, 9.48, 6.15], [8.78, 9.85, 3.58], [3.06, 0.1, 5.83], [9.92, 2.65, 5.33], [8.77, 6.24, 6.43], [2.69, 3.07, 0.6], [3.07, 7.02, 5.57], [2.95, 4.02, 4.52], [8.19, 4.31, 0.11], [2.03, 6.66, 0.73], [5.85, 7.71, 4.21]]}}, "density": {"method": "The volume that VASP's r²SCAN+rVV10 gave after the learned potential's quench.", "known_error": "It was 4% from the measured density (root mean square) in 45 oxide glasses and dense films.", "g_per_cm3": 6.05}, "thermal_conductivity": {"method": "Calculated by the harmonic theory of Allen and Feldman, in r²SCAN+rVV10 without spin, by our plane-wave PAW DFT code. That relaxed the cell's atoms again at its volume, to 0.003 eV/Å, and found its force constants by perturbation theory, at 500 eV and Γ. They were interpolated to 4×4×4 wavevectors, with the long-ranged forces of the Born charges. A mode's diffusivity sums its couplings to the others by the heat flux, and we gave that sum's delta function a Gaussian's standard deviation of 1.2 meV, which is four spacings of the lower half of the modes. The modes have Bose–Einstein statistics, and the structure is frozen at every temperature. Anharmonicity, the long free paths of sound waves, any electrons' heat and a film's interfaces are left out.", "known_error": "It usually reads low, and it failed its check on films. For about 55 bulk oxide glasses at room temperature, it gave a median 0.8 of the measured value, and 0.65 to 1.1 for eight in ten. About a quarter of those were measured as diffusivities, which we multiplied by our own heat capacities. For 19 oxide and nitride films the median was 0.8 too, but that range was 0.5 to 1.6, and it predicted the changes between one laboratory's films no better than assuming none. In–Zn and In–Ga–Zn oxides read 0.45 to 0.75, and no oxide of Hf or Zr could be checked. Other temperatures are nearly unchecked, and the cold values can be much lower still, as Si₃N₄'s was at 100 K.", "at_300_k_w_per_m_k": 0.951, "along_x_y_and_z_at_300_k_w_per_m_k": [1.01, 0.918, 0.92], "by_temperature_w_per_m_k": {"100 K": 0.432, "150 K": 0.623, "200 K": 0.768, "250 K": 0.874, "300 K": 0.951, "400 K": 1.05, "500 K": 1.1, "600 K": 1.13}}, "dielectric_response": {"method": "Perturbation theory in r²SCAN+rVV10 by our DFT code, on a shifted 2×2×2 mesh, with the ions' part from the harmonic modes at Γ. One soft mode can dominate that part in a cell.", "known_error": "These weren't themselves checked against measurements. In 356 oxide cells both constants were a median 2% above those of a method in VASP, whose static constant erred by about 25% against measured oxides. That one was 1.6 to 1.8 times too high for five of nine films with much La or Zr, and only 0.4 to 0.6 of the four highest measured constants, those of Nb₂O₅, SrTa₂O₆, LaLuO₃ and a bismuth borate.", "electronic_dielectric_constant": 5.18, "static_dielectric_constant": 24.1, "mean_born_charges_e": {"Al": 3.11, "Hf": 4.63, "N": -3.2, "O": -2.48, "Zr": 4.99}}, "run_times": ["r²SCAN+rVV10 relaxation, perturbation theory with a field and Allen–Feldman sums in our DFT code (102 atoms): 564 s on 16 vCPUs (AMD EPYC)."]}